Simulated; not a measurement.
{"material": "amorphous MgAl₂O₄", "defect": "W in place of Al", "method": "These results are calculated by density functional theory, in the hybrid HSE06 unless a key names another functional. The film is modelled by 6 periodic cells, with no surface, which were chosen from 8 for a low energy and a wide gap. First the learned potential PET-MAD-S 1.6 quenched them from the melt at about 60 K/ps, with springs to keep hot anions from pairing. r²SCAN then aged each by keeping whichever of over 100 local disturbances lowered it, and r²SCAN+rVV10 relaxed it to zero stress. Plain r²SCAN then relaxed its atoms once more. Each site is a random Al atom of a cell. The film only relaxes about the defect, and isn't melted or annealed with it, so an impurity that was there during growth may be bonded otherwise. Our plane-wave PAW DFT code relaxed each charge at fixed volume and spin, first in r²SCAN (500 eV) from distorted starts and from the neighbouring charges' structures, and then in HSE06 (450 eV) from the best of those, at the k-point (¼, ¼, ¼), with Γ too for the band edges. Spin–orbit coupling and zero-point motion are left out. Charged cells have Kumagai and Oba's correction, and vertical levels that of Gake et al., both in our own code, with the film's dielectric constants from perturbation theory in r²SCAN, at Γ in one to three of its cells.", "known_error": "In our tests, mostly on vacancies, H and main-group guests in oxides and nitrides, a site's thermodynamic level in HSE06 moved by 0.05 eV in VASP at the same structures (root mean square), by 0.2 in a cell four times as large, and by 0.2 with 60% more starts, which moved a mean of six sites by 0.1. Most hardly moved, and a few by 1 eV or more. Those starts moved HSE06's vertical levels by 0.4 eV, and formation energies in both HSE06 and r²SCAN by 0.2, apart from two sites in Si₃N₄. Where we compared them, HSE06's gaps of such cells lay from about 1.5 eV under measured ones (SiO₂ and AlN) to about 1 over (Nb₂O₅), so whether a level near an edge is in a real film's gap isn't settled.", "check_against_measurements": "In HSE06, eleven vertical levels in amorphous oxides were 0.9 eV from measured absorption, photoemission and detrapping energies (root mean square), which misses our bar of 0.6, though an absorption also has the attraction that these leave out. The error in a change was 1.2 eV, against 2.1 for predicting none. HSE06's thermodynamic levels in two silicate glasses failed against redox potentials in melts: under 80% of pairs were in order, and changes were worse than predicting none. A melt compensates each charge and these cells don't, and the errors follow the defect's charge, by about 1 eV for each unit.", "definitions": "A level is the Fermi level at which two relaxed charges are equal in energy, whatever barrier lies between them. A vertical level keeps the atoms of its first charge, and has no attraction between electron and hole. Each method's edges are its own highest filled and lowest empty levels of the same cell with nothing added. They can be tail states, and they and the film's own traps can lie on the miscoordinated atoms that a fast quench leaves. U is the level at which a charge gains an electron less that at which it loses one. It is given only at sites where every carrier is on or beside the defect, and the spin on the W changes in both steps with no bond between anions made or broken, so its mean needn't be the difference of the mean levels. A carrier counts as spread if under about half of it lies in a sphere of 15 atoms' volume. So small a cell can't hold a shallow, hydrogen-like state. A state with no unpaired electron is spin-restricted. Each method has its own state of each charge, which is the lowest that it found, except that one with a spread carrier has to be 0.7 eV lower to count, and one with a carrier trapped elsewhere 0.5 eV. Charges that weren't tried can be lower, as the film itself can trap further carriers. A bond is any contact within 0.45 Å of the covalent radii's sum that no third atom bridges at over 80°. Formation energies have the Fermi level at the method's own valence edge, and exchange atoms with bcc W and fcc Al. They leave out what the glass itself gained, where undoing the defect shows a gain. If the W held all the change, its formal valence would be the charge plus 3. An atom's spin or share is that in its Voronoi cell.", "charges_tried": ["+3", "+2", "+1", "0", "−1"], "site": "2 of 6", "place_angstrom": [9.5, 0.74, 1.58], "bonds_of_the_Al_that_was_there_in_r2scan": "O at 1.75, O at 1.75, O at 1.77, O at 1.79 Å", "the_host_cells_atoms_by_number_of_bonds_in_r2scan": {"Al": {"4": 19, "5": 10, "6": 1}, "Mg": {"4": 4, "5": 9, "6": 2}, "O": {"3": 37, "4": 21, "5": 2}}, "structure_before_relaxing_made_from_the_r2scan_host": {"lattice_angstrom": [[10.56, -0.087, -0.079], [-0.087, 10.398, -0.064], [-0.079, -0.064, 10.537]], "positions_angstrom": {"Al1": [5.94, 4.64, 3.95], "Al2": [5.95, 8.76, 10.22], "Al3": [5.32, 10.09, 2.38], "Al4": [1.57, 4.06, 5.1], "Al5": [8.89, 0.0, 6.68], "Al6": [9.71, 3.0, 6.85], "Al7": [7.87, 10.24, 4.1], "Al8": [3.29, 1.62, 6.0], "Al9": [7.21, 6.09, 9.44], "Al10": [3.18, 3.06, 10.16], "Al11": [3.85, 9.22, 8.39], "Al12": [7.29, 5.31, 6.71], "Al13": [7.19, 7.39, 4.43], "Al14": [5.62, 9.8, 5.71], "Al15": [7.66, 0.69, 9.35], "Al16": [1.58, 4.3, 8.34], "Al17": [3.23, 5.03, 2.87], "Al18": [1.91, 7.24, 1.39], "Al19": [8.94, 4.17, 0.92], "Al20": [7.02, 2.3, 2.41], "Al21": [2.99, 9.63, 4.07], "Al22": [2.11, 7.1, 7.51], "Al23": [0.29, 9.25, 0.01], "Al24": [0.28, 5.65, 2.69], "Al25": [8.62, 8.23, 8.34], "Al26": [1.85, 6.88, 4.58], "Al27": [1.07, 2.92, 1.7], "Al28": [1.96, 0.83, 8.61], "Al29": [5.17, 1.2, 8.77], "Mg30": [10.23, 6.02, 9.62], "Mg31": [6.69, 2.31, 6.57], "Mg32": [3.83, 2.1, 2.9], "Mg33": [4.25, 4.38, 7.03], "Mg34": [10.3, 2.08, 9.4], "Mg35": [4.41, 6.1, 9.24], "Mg36": [8.94, 4.28, 4.41], "Mg37": [4.57, 6.79, 5.51], "Mg38": [6.35, 3.65, 9.91], "Mg39": [0.56, 1.37, 4.51], "Mg40": [9.75, 6.82, 6.17], "Mg41": [5.39, 6.77, 1.65], "Mg42": [0.98, 9.42, 6.35], "Mg43": [2.75, 0.15, 0.73], "Mg44": [10.33, 8.89, 3.32], "O45": [0.87, 0.31, 9.89], "O46": [1.13, 6.06, 8.43], "O47": [6.85, 2.01, 8.51], "O48": [5.71, 8.7, 1.39], "O49": [0.41, 5.51, 4.59], "O50": [5.92, 5.77, 0.06], "O51": [4.77, 2.57, 9.85], "O52": [8.52, 5.19, 10.15], "O53": [1.61, 4.31, 2.65], "O54": [6.11, 6.34, 3.42], "O55": [0.61, 6.15, 0.96], "O56": [1.29, 9.89, 4.38], "O57": [5.68, 4.97, 5.69], "O58": [5.03, 10.1, 7.43], "O59": [9.62, 1.39, 7.53], "O60": [6.12, 9.73, 3.87], "O61": [10.45, 3.32, 0.46], "O62": [2.68, 2.33, 1.16], "O63": [8.12, 0.9, 2.69], "O64": [4.63, 2.36, 6.94], "O65": [4.52, 8.06, 9.48], "O66": [2.53, 2.45, 4.56], "O67": [10.39, 3.8, 8.21], "O68": [9.96, 8.0, 9.45], "O69": [9.0, 1.08, -0.07], "O70": [9.61, 8.75, 6.77], "O71": [0.25, 1.66, 2.55], "O72": [1.13, 7.42, 6.07], "O73": [-0.03, 3.13, 5.34], "O74": [9.53, 0.26, 4.97], "O75": [7.96, 9.85, 8.13], "O76": [8.36, 6.48, 7.75], "O77": [3.07, 4.66, 9.46], "O78": [8.13, 3.71, 6.42], "O79": [8.14, 6.05, 5.21], "O80": [3.52, 0.34, 9.36], "O81": [7.22, 0.48, 5.85], "O82": [3.3, 7.98, 4.54], "O83": [6.11, 8.03, 5.73], "O84": [5.53, 1.43, 2.25], "O85": [2.94, 5.44, 4.57], "O86": [2.28, 4.03, 6.73], "O87": [1.94, 0.85, 6.87], "O88": [2.26, 8.82, 7.86], "O89": [4.11, 0.25, 5.17], "O90": [1.86, 2.53, 9.07], "O91": [3.5, 10.23, 2.47], "O92": [10.05, 9.51, 1.48], "O93": [7.49, 3.19, 0.99], "O94": [1.05, 7.36, 3.04], "O95": [9.29, 4.79, 2.52], "O96": [6.24, 5.06, 8.22], "O97": [1.91, 8.72, 0.55], "O98": [3.41, 6.4, 1.8], "O99": [7.15, 3.38, 3.81], "O100": [6.13, 0.09, 10.0], "O101": [7.28, 7.84, 9.6], "O102": [3.73, 6.42, 7.29], "O103": [4.6, 3.99, 2.98], "O104": [8.44, 8.5, 3.86], "W105": [9.5, 0.74, 1.58]}}, "gap_in_hse06_ev": 5.35, "gap_in_r2scan_ev": 4.29, "levels": [{"charges": "+3/+2", "above_valence_edge_in_hse06_ev": 1.55, "below_conduction_edge_in_hse06_ev": 3.8, "above_valence_edge_in_r2scan_ev": 0.86}, {"charges": "+2/+1", "above_valence_edge_in_hse06_ev": 2.96, "below_conduction_edge_in_hse06_ev": 2.39, "above_valence_edge_in_r2scan_ev": 2.21}, {"charges": "+1/0", "above_valence_edge_in_hse06_ev": 4.18, "below_conduction_edge_in_hse06_ev": 1.17, "above_valence_edge_in_r2scan_ev": 3.26}, {"charges": "0/−1", "above_valence_edge_in_hse06_ev": 4.34, "below_conduction_edge_in_hse06_ev": 1.01, "above_valence_edge_in_r2scan_ev": 3.53}], "vertical_levels": [{"from_charge": "+3", "to_charge": "+2", "above_valence_edge_in_hse06_ev": 2.84, "below_conduction_edge_in_hse06_ev": 2.5}, {"from_charge": "+2", "to_charge": "+3", "above_valence_edge_in_hse06_ev": 0.32, "below_conduction_edge_in_hse06_ev": 5.03}, {"from_charge": "+2", "to_charge": "+1", "above_valence_edge_in_hse06_ev": 4.31, "below_conduction_edge_in_hse06_ev": 1.04}, {"from_charge": "+1", "to_charge": "+2", "above_valence_edge_in_hse06_ev": 1.69, "below_conduction_edge_in_hse06_ev": 3.66}, {"from_charge": "+1", "to_charge": "0", "above_valence_edge_in_hse06_ev": 5.66, "below_conduction_edge_in_hse06_ev": -0.32, "notes_on_hse06": ["Here it lies within the conduction band."]}, {"from_charge": "0", "to_charge": "+1", "above_valence_edge_in_hse06_ev": 1.91, "below_conduction_edge_in_hse06_ev": 3.44}, {"from_charge": "0", "to_charge": "−1", "above_valence_edge_in_hse06_ev": 5.73, "below_conduction_edge_in_hse06_ev": -0.38, "notes_on_hse06": ["Here it lies within the conduction band."]}, {"from_charge": "−1", "to_charge": "0", "above_valence_edge_in_hse06_ev": 2.93, "below_conduction_edge_in_hse06_ev": 2.41}], "u_by_charge_in_hse06_ev": {"+2": 1.41, "+1": 1.22, "0": 0.16}, "states_in_hse06": [{"charge": "+3", "unpaired_electrons": 0, "lowest_of_the_charges_tried_at_fermi_levels": "below 1.55 eV", "formation_energy_in_r2scan_ev": 0.83, "correction_included_in_hse06_ev": 2.7, "bonds_of_the_added_W": "O at 1.82, O at 1.82, O at 1.83, O at 1.87, O at 2.13, O at 2.21 Å", "unpaired_electrons_tried_in_either_method": [0], "starts": {"HSE06": 2, "r²SCAN": 7}, "largest_force_ev_per_angstrom": 0.017, "relaxed_positions_of_atoms_that_moved_over_0.15_angstrom": {"Al15": [7.58, 0.64, 9.14], "Al20": [6.9, 2.34, 2.55], "Al27": [1.21, 2.94, 1.77], "Mg34": [10.4, 2.03, 9.24], "Mg38": [6.34, 3.65, 9.69], "Mg39": [0.63, 1.36, 4.77], "O52": [8.45, 5.02, 10.15], "O61": [10.34, 2.9, 0.62], "O69": [8.99, 1.01, -0.29], "O71": [0.24, 1.77, 2.7], "O92": [9.93, 9.88, 1.41], "O93": [7.9, 2.79, 1.18], "O97": [1.77, 8.75, 0.65], "W105": [9.4, 1.2, 1.48]}}, {"charge": "+2", "unpaired_electrons": 1, "carriers": "on or beside the defect", "lowest_of_the_charges_tried_at_fermi_levels": "above 1.55 eV and below 2.96 eV", "formation_energy_in_r2scan_ev": 1.69, "correction_included_in_hse06_ev": 1.35, "bonds_of_the_added_W": "O at 1.86, O at 1.89, O at 1.91, O at 1.92, O at 2.13, O at 2.32 Å", "atoms_with_most_spin": [{"atom": "W105", "spin": 0.73}], "other_minima": [{"uncorrected_energy_over_this_in_hse06_ev": 0.16, "unpaired_electrons": 1}], "unpaired_electrons_tried_in_either_method": [1], "starts": {"HSE06": 3, "r²SCAN": 8}, "largest_force_ev_per_angstrom": 0.019, "relaxed_positions_of_atoms_that_moved_over_0.15_angstrom": {"Al15": [7.63, 0.62, 9.12], "Al20": [6.88, 2.36, 2.48], "Al27": [1.21, 2.94, 1.75], "Mg34": [10.38, 2.0, 9.25], "Mg38": [6.43, 3.6, 9.74], "Mg39": [0.62, 1.36, 4.67], "O61": [10.33, 2.94, 0.62], "O69": [9.04, 0.91, -0.34], "O71": [0.37, 1.7, 2.66], "O75": [7.88, 9.76, 7.95], "O92": [9.96, 9.84, 1.48], "O93": [7.79, 2.85, 1.06], "O97": [1.75, 8.75, 0.64], "W105": [9.4, 1.23, 1.48]}}, {"charge": "+1", "unpaired_electrons": 2, "carriers": "on or beside the defect", "lowest_of_the_charges_tried_at_fermi_levels": "above 2.96 eV and below 4.18 eV", "formation_energy_in_r2scan_ev": 3.91, "correction_included_in_hse06_ev": 0.44, "bonds_of_the_added_W": "O at 1.90, O at 1.92, O at 2.01, O at 2.02, O at 2.21, O at 2.32 Å", "atoms_with_most_spin": [{"atom": "W105", "spin": 1.45}, {"atom": "O71", "spin": 0.11, "from_the_added_atom_angstrom": 2.0, "bonds": "Al at 1.72, Mg at 1.96, W at 2.01 Å"}, {"atom": "O92", "spin": 0.11, "from_the_added_atom_angstrom": 2.0, "bonds": "Al at 1.78, Mg at 2.00, W at 2.02 Å"}], "other_minima": [{"uncorrected_energy_over_this_in_hse06_ev": 0.05, "unpaired_electrons": 2}, {"uncorrected_energy_over_this_in_hse06_ev": 0.24, "unpaired_electrons": 0}], "unpaired_electrons_tried_in_either_method": [0, 2], "starts": {"HSE06": 3, "r²SCAN": 14}, "largest_force_ev_per_angstrom": 0.037, "relaxed_positions_of_atoms_that_moved_over_0.15_angstrom": {"Al15": [7.62, 0.63, 9.08], "Mg34": [10.38, 1.99, 9.27], "Mg44": [10.3, 9.06, 3.31], "O61": [10.38, 3.0, 0.55], "O63": [8.01, 0.9, 2.79], "O69": [9.02, 0.94, -0.4], "O71": [0.27, 1.83, 2.77], "O75": [7.85, 9.75, 7.94], "O92": [10.05, 9.82, 1.48], "O93": [7.74, 2.92, 1.05], "W105": [9.33, 1.27, 1.44]}}, {"charge": "0", "unpaired_electrons": 1, "carriers": "on or beside the defect", "lowest_of_the_charges_tried_at_fermi_levels": "above 4.18 eV and below 4.34 eV", "formation_energy_in_r2scan_ev": 7.16, "bonds_of_the_added_W": "O at 1.85, O at 1.86, O at 1.97, O at 2.00, Mg at 2.87 Å", "atoms_with_most_spin": [{"atom": "W105", "spin": 0.79}, {"atom": "O92", "spin": 0.1, "from_the_added_atom_angstrom": 2.0, "bonds": "Al at 1.84, W at 1.97, Mg at 1.98 Å"}], "other_minima": [{"uncorrected_energy_over_this_in_hse06_ev": 0.14, "unpaired_electrons": 3}, {"uncorrected_energy_over_this_in_hse06_ev": 0.15, "unpaired_electrons": 1}], "unpaired_electrons_tried_in_either_method": [1, 3], "starts": {"HSE06": 3, "r²SCAN": 18}, "largest_force_ev_per_angstrom": 0.043, "relaxed_positions_of_atoms_that_moved_over_0.15_angstrom": {"Al8": [3.45, 1.67, 5.89], "Al23": [0.55, 9.41, -0.51], "Al28": [2.04, 0.91, 8.39], "Mg39": [0.69, 1.38, 4.82], "Mg40": [9.64, 6.94, 6.11], "Mg42": [0.9, 9.44, 6.5], "O45": [0.6, 0.05, 8.72], "O59": [9.31, 1.54, 7.6], "O60": [6.25, 9.6, 3.88], "O61": [10.41, 3.15, 0.47], "O63": [8.19, 1.0, 2.85], "O69": [8.9, 0.66, 0.06], "O71": [0.35, 1.8, 2.84], "O74": [9.59, 0.3, 5.14], "O87": [2.03, 0.99, 6.67], "O88": [2.38, 8.75, 7.68], "O92": [11.3, 10.77, 0.54], "O97": [1.97, 8.67, 0.29], "O104": [8.53, 8.49, 4.01], "W105": [9.78, 0.69, 1.69]}}, {"charge": "−1", "unpaired_electrons": 2, "carriers": "on or beside the defect", "lowest_of_the_charges_tried_at_fermi_levels": "above 4.34 eV", "formation_energy_in_r2scan_ev": 10.69, "correction_included_in_hse06_ev": -0.08, "bonds_of_the_added_W": "O at 1.95, O at 1.97, O at 1.98, O at 2.05, Mg at 2.81 Å", "atoms_with_most_spin": [{"atom": "W105", "spin": 1.5}, {"atom": "O69", "spin": 0.1, "from_the_added_atom_angstrom": 2.0, "bonds": "Al at 1.72, W at 1.97, Mg at 2.16 Å"}], "other_minima": [{"uncorrected_energy_over_this_in_hse06_ev": 0.26, "unpaired_electrons": 0}, {"uncorrected_energy_over_this_in_hse06_ev": 0.79, "unpaired_electrons": 4}], "unpaired_electrons_tried_in_either_method": [0, 2, 4], "starts": {"HSE06": 3, "r²SCAN": 21}, "largest_force_ev_per_angstrom": 0.035, "relaxed_positions_of_atoms_that_moved_over_0.15_angstrom": {"Al8": [3.47, 1.65, 5.89], "Al13": [7.09, 7.56, 4.41], "Al23": [0.37, 9.56, -0.37], "Al28": [2.09, 0.9, 8.46], "Al29": [5.2, 1.1, 8.95], "Mg32": [3.91, 2.25, 2.94], "Mg34": [10.4, 1.89, 9.43], "Mg39": [0.67, 1.36, 4.79], "Mg40": [9.57, 7.06, 5.96], "Mg42": [0.93, 9.44, 6.58], "Mg43": [2.74, 0.13, 0.89], "O45": [0.65, 0.03, 8.74], "O56": [1.31, 9.86, 4.53], "O59": [9.22, 1.49, 7.66], "O60": [6.3, 9.48, 3.87], "O61": [10.4, 3.16, 0.51], "O62": [2.83, 2.4, 1.26], "O63": [8.14, 0.96, 2.84], "O64": [4.75, 2.49, 6.71], "O69": [9.09, 0.59, -0.17], "O71": [0.38, 1.8, 2.91], "O73": [0.01, 3.15, 5.5], "O74": [9.56, 0.36, 5.15], "O75": [7.76, 9.75, 8.05], "O84": [5.57, 1.38, 2.44], "O87": [2.11, 0.96, 6.74], "O88": [2.41, 8.7, 7.69], "O91": [3.53, 10.09, 2.54], "O92": [11.36, 11.04, 0.51], "O97": [1.82, 8.76, 0.41], "O103": [4.63, 4.13, 2.94], "O104": [8.6, 8.46, 4.13], "W105": [9.73, 0.69, 1.69]}}]}